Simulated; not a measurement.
{"formula": "W10O29", "space_group": "P2/m", "property": "relaxed structure and ground state", "method": {"name": "r²SCANh", "program": "dft", "in_general": "The crystal is relaxed with density functional theory in a plane-wave PAW code, using r²SCANh, a hybrid of r²SCAN with a tenth of exact exchange, with spin. DFT starts from a learned potential's guess (PET-MAD or PET-OMat) where that lies near the starting structure, and from the starting structure too where the guess goes far. A few collinear magnetic orders are tried wherever a moment survives, and the relaxation keeps the starting symmetry unless such an order lowers it. All this is at 0 K, for perfectly ordered crystals, without zero-point energy, spin–orbit coupling, a Hubbard U or long-range dispersion forces. Here r²SCAN relaxes each crystal first and searches its magnetic orders. r²SCANh then relaxes it again on a coarser k-mesh, and its energy is corrected to the usual mesh by the change that r²SCAN shows between the two. That leaves an error of about 2 meV per atom in an insulator, and up to 20 in a metal. Where both functionals give a crystal no moments and a gap of over 0.15 eV, and r²SCAN shows that the coarser mesh displaces its structure, that is corrected in the same way."}, "notes": ["r²SCANh began from r²SCAN's result, and ran on a coarser k-mesh. Its energy is corrected to the usual mesh by the change that r²SCAN shows between the two, which in a metal leaves it uncertain by 5 to 20 meV per atom."], "structure": {"cell": {"a": 12.022, "b": 3.765, "c": 23.638, "beta": 94.26}, "sites": [["W", "2m", 0.0172, 0, 0.8233], ["W", "2m", 0.1123, 0, 0.3294], ["W", "2m", 0.1436, 0, 0.973], ["W", "2m", 0.1775, 0, 0.6194], ["W", "2m", 0.2342, 0, 0.4855], ["W", "2m", 0.2706, 0, 0.1227], ["W", "2m", 0.3086, 0, 0.7734], ["W", "2m", 0.3989, 0, 0.2753], ["W", "2m", 0.4363, 0, 0.9254], ["W", "2m", 0.475, 0, 0.5684], ["O", "1a", 0, 0, 0], ["O", "1d", 0.5, 0, 0], ["O", "2m", 0.0355, 0, 0.6385], ["O", "2m", 0.0507, 0, 0.2592], ["O", "2m", 0.0823, 0, 0.8952], ["O", "2m", 0.1244, 0, 0.5321], ["O", "2m", 0.1263, 0, 0.1533], ["O", "2m", 0.1624, 0, 0.791], ["O", "2m", 0.1707, 0, 0.4163], ["O", "2m", 0.2093, 0, 0.0503], ["O", "2m", 0.2513, 0, 0.6867], ["O", "2m", 0.2579, 0, 0.3124], ["O", "2m", 0.2917, 0, 0.948], ["O", "2m", 0.3199, 0, 0.5745], ["O", "2m", 0.3343, 0, 0.2061], ["O", "2m", 0.3704, 0, 0.8444], ["O", "2m", 0.4011, 0, 0.4794], ["O", "2m", 0.4178, 0, 0.103], ["O", "2m", 0.456, 0, 0.7422], ["O", "2m", 0.4659, 0, 0.3623], ["O", "2n", 0.0168, 0.5, 0.8184], ["O", "2n", 0.1125, 0.5, 0.3382], ["O", "2n", 0.1444, 0.5, 0.9728], ["O", "2n", 0.1786, 0.5, 0.611], ["O", "2n", 0.2523, 0.5, 0.4883], ["O", "2n", 0.2716, 0.5, 0.1278], ["O", "2n", 0.3079, 0.5, 0.7658], ["O", "2n", 0.4001, 0.5, 0.2846], ["O", "2n", 0.437, 0.5, 0.9228], ["O", "2n", 0.4724, 0.5, 0.5622]], "relaxed_in": "r²SCANh", "starting_structure": "a measured one from the Crystallography Open Database", "before_relaxation": {"space_group": "P2/m", "cell": {"a": 12.1, "b": 3.78, "c": 23.4, "beta": 95}, "sites": [["W", "2m", 0.019, 0, 0.822], ["W", "2m", 0.11, 0, 0.331], ["W", "2m", 0.147, 0, 0.974], ["W", "2m", 0.178, 0, 0.618], ["W", "2m", 0.24, 0, 0.483], ["W", "2m", 0.273, 0, 0.128], ["W", "2m", 0.308, 0, 0.771], ["W", "2m", 0.403, 0, 0.28], ["W", "2m", 0.437, 0, 0.923], ["W", "2m", 0.47, 0, 0.568], ["O", "1a", 0, 0, 0], ["O", "1d", 0.5, 0, 0], ["O", "2m", 0.034, 0, 0.643], ["O", "2m", 0.046, 0, 0.255], ["O", "2m", 0.083, 0, 0.898], ["O", "2m", 0.105, 0, 0.525], ["O", "2m", 0.127, 0, 0.153], ["O", "2m", 0.163, 0, 0.796], ["O", "2m", 0.175, 0, 0.407], ["O", "2m", 0.21, 0, 0.051], ["O", "2m", 0.243, 0, 0.694], ["O", "2m", 0.257, 0, 0.306], ["O", "2m", 0.292, 0, 0.948], ["O", "2m", 0.313, 0, 0.578], ["O", "2m", 0.338, 0, 0.204], ["O", "2m", 0.372, 0, 0.847], ["O", "2m", 0.4, 0, 0.474], ["O", "2m", 0.418, 0, 0.103], ["O", "2m", 0.452, 0, 0.745], ["O", "2m", 0.467, 0, 0.356], ["O", "2n", 0.019, 0.5, 0.822], ["O", "2n", 0.11, 0.5, 0.331], ["O", "2n", 0.147, 0.5, 0.974], ["O", "2n", 0.178, 0.5, 0.618], ["O", "2n", 0.24, 0.5, 0.483], ["O", "2n", 0.273, 0.5, 0.128], ["O", "2n", 0.308, 0.5, 0.771], ["O", "2n", 0.403, 0.5, 0.28], ["O", "2n", 0.437, 0.5, 0.923], ["O", "2n", 0.47, 0.5, 0.568]]}}, "values": {"volume_Å3_per_atom": 13.68, "density_g_per_cm3": 7.17, "formation_energy_eV_per_atom": -2.262, "band_gap_eV": 0.0, "magnetic_order": "none"}, "measured": ["Measured at an unlisted temperature: a = 12.100 Å, b = 3.780 Å, c = 23.400 Å and β = 95.00° (Arkiv foer Kemi 1, 513, 1949; COD 1538317). The relaxed volume is 0.1% larger. In the measured cell, the relaxed fractional coordinates put every atom within 0.28 Å of its measured place. One W atom's nearest neighbours in the measured crystal include O at 1.88 Å, and in the relaxed one those two lie 2.15 Å apart, while another O has come from 1.88 to 1.76 Å."], "notes_on_the_results": {"notes": ["Relaxed W₁₀O₂₉: space group P2/m, 78 atoms in the primitive cell, 13.68 Å³ per atom, 7.17 g/cm³", "Neighbours: W1, W2, W3, W4, W6, W7, W8 and W9 have 6 O at 1.76 to 2.15 Å [WO₆ octahedron, uneven bonds, angles 73 to 101°]. W5 and W10 have 6 O (5 at 1.74 to 2.02 and 1 at 2.22 to 2.27 Å) [WO₆ octahedron, uneven bonds, angles 71 to 107°]. O1, O2, O3, O5, O7, O8, O10, O12, O13, O18, O19, O21, O22, O23, O24, O25, O26, O27, O28, O29 and O30 have 2 W at 1.80 to 1.98 Å (166 to 180° apart). O4, O9, O11, O15, O16 and O20 have 2 W (1 at 1.74 to 1.78 and 1 at 2.02 to 2.15 Å) (169 to 179° apart). O6 has 2 W at 1.78 and 2.11 Å (115° apart). O14 and O17 have 3 W at 1.88 to 2.27 Å. The shortest W–W distance is 3.29 Å.", "DFT ends in this structure both from the starting structure and from a learned potential's guess. Those two relaxations were in r²SCAN, from whose result r²SCANh went on.", "Formation energy: −2.262 eV per atom, from bcc W (space group Im-3m) and O₂ molecules.", "Magnetism: no moments. No lower state with moments came from a search in r²SCAN. r²SCANh wasn't started with opposed spins, with which it often opens a gap in a salt whose d levels are partly filled. So such a state may lie lower.", "r²SCAN had relaxed the crystal to 13.82 Å³ per atom.", "Band gap (r²SCANh): none, so it is a metal."]}, "run_times": {"this_calculation": ["The learned potential PET-MAD, first guess at the structure, which DFT may not use (78 atoms): 38 s on 4 vCPUs (AMD EPYC).", "r²SCAN single point, 3 runs (78 atoms): from 4 s (10 k-points, spin-polarised) to 6 s (108 k-points) on one H100 GPU, summing to 14 s.", "r²SCAN single point, 8 runs (78 atoms, 16 k-points, light settings): from 27 s to 3.4 min (spin-polarised) on 4 vCPUs, summing to 14 min.", "r²SCAN single point, 5 runs (78 atoms): from 14 s (6 k-points) to 4.0 min (108 k-points) on 16 vCPUs, summing to 6.8 min.", "r²SCAN relaxation, 2 runs (78 atoms): 5 s (21 k-points, 9 steps) and 9 s (42 k-points, 15 steps) on one H100 GPU.", "r²SCAN+U single point, 20 runs (78 atoms): from 19 s (16 k-points, light settings) to 8.6 min (16 k-points, spin-polarised, light settings) on 16 vCPUs, summing to 55 min.", "r²SCAN+U search for the lowest filling of the orbitals (78 atoms, 4 k-points, spin-polarised, light settings): 6.4 min on 16 vCPUs (AMD EPYC).", "r²SCANh single point, 2 runs (78 atoms, 6 k-points): 6.1 to 10 min each on 32 vCPUs (AMD EPYC).", "r²SCANh relaxation (78 atoms, 6 k-points, 14 steps): 61 min on 32 vCPUs (AMD EPYC).", "Together these used 60 vCPU-hours and 28 s of an H100."]}}